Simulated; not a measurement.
{"formula": "PrMg2Cu9", "space_group": "P6_3/mmc", "property": "orbital make-up of the electronic states", "method": {"name": "r²SCAN, with Löwdin's projections of the states", "program": "our DFT code", "known_error": "In our tests on 61 crystals, our DFT code and VASP agreed within 0.05 eV on a centre and 1 point on a share nine times in ten, but another choice of orbitals often changes a share by 10 to 60% of itself, and typically moves a centre by 0.1 eV, or by 0.3 for an early metal's d and 0.7 for a metal's p."}, "notes": ["Our DFT code projects the states on free atoms' orbitals, made orthogonal by Löwdin's method, and our own script averages over energy, so counts and shares are approximate.", "A shell's centre is the mean energy of the middle 80% of its filled states, over all its element's atoms, and its marks are the means around their 10% and 90% points. Its count includes its share of the bonds, so a formally empty shell has one too.", "Energies are from the Fermi level, and states are counted down to −12 eV, or −17 for Pr 5d. A shell may have gaps between its marks, so its centre is a mean and needn't be a level. Weight in a distant band can pull a mark far out, and the centre too.", "Densities of states are of both spins, and are converged to about 5%, except beside narrow peaks and in dips. Those at the Fermi level are averaged over about 0.1 eV, so beside a steep edge they take in its tail.", "The d shell of Pr is wide enough to take in part of the neighbours' states, so its weight in the filled states and at the Fermi level can be too high.", "The remaining notes are on the crystal's structure and ground state.", "Pr is calculated as trivalent, with its 4f electrons held in the core, so their moment and levels are left out. Its PAW file is pslibrary's, regenerated with an added f projector that was set by agreement with VASP."], "caution": "Some of these results are doubtful; see the notes after them.", "structure": {"cell": {"a": 5.024, "c": 16.037}, "sites": [["Pr", "2c", "1/3", "2/3", 0.25], ["Mg", "4f", "1/3", "2/3", 0.0308], ["Cu", "2a", 0, 0, 0], ["Cu", "2b", 0, 0, 0.25], ["Cu", "2d", "1/3", "2/3", 0.75], ["Cu", "12k", 0.1678, 0.3356, 0.6223]], "relaxed_in": "r²SCAN", "starting_structure": "a calculated one from the Materials Project"}, "values": {"filled_shells": {"Pr 5d": {"electrons_per_atom": 2.7, "centre_eV": -2.8, "lower_mark_eV": -5.5, "upper_mark_eV": -0.2}, "Cu 3d": {"electrons_per_atom": 9.8, "centre_eV": -3.16, "lower_mark_eV": -4.3, "upper_mark_eV": -2.1}}, "states_at_the_fermi_level_per_eV_per_atom": 0.37, "mean_states_per_eV_per_atom_in_ranges_from_the_fermi_level": {"−1.5 to 0 eV": 0.37, "−0.3 to 0 eV": 0.44, "0 to 0.3 eV": 0.38, "0 to 1.5 eV": 0.36}, "shares_at_the_fermi_level_percent": {"Pr 5d": 22, "Cu 3d": 20, "the rest": 58}, "states_at_the_fermi_level_per_eV_per_atom_of_its_element": {"Pr 5d": 0.98, "Cu 3d": 0.1}}, "ground_state": {"method": "r²SCAN", "program": "our DFT code", "energy_above_hull_meV_per_atom": 0, "magnetic_order_without_4f_moments": "none"}, "notes_on_the_results": {"notes": ["Within 1.5 eV of the Fermi level the density of states, per eV and atom and averaged over about 0.1 eV, is highest (0.48) at −0.15 eV. Within 1.5 eV of the Fermi level it is lowest (0.20) at the upper end of that range.", "The rest of the states lies in shells that aren't named, such as most elements' outer s, or in no orbital, as between the atoms. At the Fermi level it is so large that the named shells are a poor description. Most metals' empty p shells aren't projected on, so their neighbours' counts and shares take in part of that weight."]}, "run_times": {"this_property": ["Our DFT code, r²SCAN single point with density of states (24 atoms, 192 k-points, 900-point k-mesh for the density of states): 51 s on 16 vCPUs (AMD EPYC)."]}}